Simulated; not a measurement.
{"formula": "Sc2VInC", "space_group": "P4/mmm", "property": "Bader charges", "method": {"name": "r²SCAN, with Bader's analysis of the density", "program": "our DFT code", "known_error": "In our tests on over 100 crystals, our DFT code's and VASP's mean charges of an element differed by 0.01 e in the median, and by about 0.3 e at most, in perchlorates, where our DFT code's match a calculation with all the electrons."}, "notes": ["A Bader charge is not an oxidation state: in a salt it's usually smaller, and in an alloy it also counts how the atoms share the space.", "Our own script averages the atoms' charges, and gives any maximum of the density on a bond between two like atoms of a non-metal or metalloid to those atoms.", "Electrons between the atoms, as in an electride, count as an atom's unless the density has a maximum there.", "The remaining notes are on the crystal's structure and ground state.", "r²SCAN can give a metal moments that are too large, or that the real one lacks, and can choose the wrong order."], "values": {"mean_charges_e": {"Sc": 1.55, "V": 0.8, "In": -1.66, "C": -2.24}, "mean_basin_volumes_Å3": {"Sc": 11.2, "V": 14.5, "In": 32.6, "C": 15.9}}, "structure": {"cell": {"a": 4.575, "c": 4.076}, "sites": [["Sc", "2e", 0, 0.5, 0.5], ["V", "1a", 0, 0, 0], ["In", "1c", 0.5, 0.5, 0], ["C", "1b", 0, 0, 0.5]], "relaxed_in": "r²SCAN", "starting_structure": "a calculated one from the Alexandria database"}, "ground_state": {"method": "r²SCAN", "program": "our DFT code", "energy_above_hull_meV_per_atom": 46, "magnetic_order": "ferromagnetic"}, "run_times": {"this_property": ["Our DFT code, r²SCAN single point with Bader charges (5 atoms, 1,008 k-points, spin-polarised): 77 s on 4 vCPUs (Intel Xeon)."]}}